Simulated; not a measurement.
{"material": "amorphous Pr₀.₇Zr₀.₃O₁N₀.₄₃ on GaN", "family": "amorphous insulators on GaN and silicon carbide", "design": {"channel": "GaN", "host": "Pr", "guest": "Zr", "share": 0.3, "nitrogen": 0.3}, "what": "band alignment of amorphous Pr₀.₇Zr₀.₃O₁N₀.₄₃ on GaN(0001)", "method": "The line-up is the mean of 10 stacks in r²SCAN, and the insulator's edges are the median of 6 vibrating cells in dielectric-dependent PBE0. All were quenched with the learned potential PET-MAD. The channel's edges are HSE06's, with spin–orbit coupling. The code is our DFT code, but for the channel's lattice and spin–orbit shift and the permittivity, which are VASP's. The interfaces are abrupt, with no interlayer. A stack has a gap if r²SCAN gives it over 0.3 eV at its one k-point. The others are averaged in, and the barriers are unsound if they are the majority. The optical permittivity is from r²SCAN in VASP.", "check_against_measurements": {"summary": "Barriers for holes were compared with 18 photoemission values from three groups, mostly of simple oxides on GaN. A change of insulator within one group's values was 0.63 eV off, against 1.03 eV for predicting no change, but among the metal oxides alone it was hardly better than predicting no change. Barriers for electrons failed the same check (1.6 eV off, no better than no change), and oxynitrides, the interface's own dipole and the other properties are unchecked.", "properties": {"barrier for holes": {"bar": "missed, with an error in a change of 0.63 eV, where 0.5 was allowed and predicting no change gives 1.03", "least_change_taken_as_resolved": "0.65 eV"}}, "failed": {"barrier for electrons": "an error in a change of 1.63 eV, against a bar of 0.50 and 1.60 for predicting no change"}}, "known_limit": "Against 12 measured cases on GaN and SiC, ten of this method's conduction edges were within about 0.8 eV, as often high as low. MgO's was about 3 eV too low, and that of an oxide of Al and Ti 1.5 eV too high. So a change in the barrier for electrons between insulators was no better than predicting none. Where our DFT code holds a lanthanide's 4f shell in the core, it uses pslibrary's PAW files with an added f projector. That projector was set by agreement with VASP, so a repeat in VASP isn't wholly independent.", "caveats": ["The learned potential treated Pr as La. DFT has Pr with its 4f shell in the core, so the edges leave out any 4f levels.", "By our own rule, a cell is partly crystallised if its cations' strongest Bragg peak is over half a perfect crystal's. Glassy ones have 0.15 to 0.4 of it, and some lie between.", "The hybrid's gaps of these glasses can miss those of real films by about 2 eV either way. Silica's is 9.9 eV against a measured 8.9 (Afanas'ev and Stesmans, 2000), and MgO's barriers on GaN are 2.3 eV for holes and 0.1 for electrons, against a measured 1.2 and 2.8 (Supardan and colleagues, 2019)."], "percent_of_stacks_with_a_gap": 90.0, "channel_gap_ev": 3.154, "values": {"electron_barrier_ev": 0.883, "hole_barrier_ev": -0.544, "insulator_gap_ev": 3.494, "density_g_cm3": 5.902, "optical_permittivity": 5.019}, "standard_errors_of_sampling": {"electron_barrier_ev": 0.118, "hole_barrier_ev": 0.129, "insulator_gap_ev": 0.093, "density_g_cm3": 0.047, "optical_permittivity": 0.049}, "partly_crystallised_but_counted_with_the_rest": {"stacks": "1 of 10", "cells_of_the_glass": "1 of 6"}, "definitions": "The barrier for holes is the channel's valence edge less the insulator's, and that for electrons is the insulator's conduction edge less the channel's. By our own rule, the glass's valence edge passes over one filled level for every 20 anions, which in oxides usually puts it 0.2 to 0.7 eV under the highest, and with nitrogen can put it further. Its conduction edge passes over up to as many empty levels that are spread over fewer than ten atoms.", "run_times": ["r²SCAN and HSE06 on the channel's crystal in our DFT code (4 atoms): 11 s on 16 vCPUs (Intel Xeon).", "melt, quench and vibrations of the glass with PET-MAD, 6 runs (97 atoms): 1,571 to 1,630 s each on 4 vCPUs (AMD EPYC).", "r²SCAN relaxation of the glass in our DFT code, 6 runs (97 atoms): 340 to 2,204 s each on 16 vCPUs (AMD EPYC, Intel Xeon).", "levels of the glass in our DFT code, once with HSE06 and twice with dielectric-dependent PBE0, 6 runs (97 atoms): 282 to 773 s each on 16 vCPUs (AMD EPYC, Intel Xeon).", "melt and quench of the insulator on the channel with PET-MAD, 10 runs (273 atoms): 1,049 to 1,931 s each on 16 vCPUs (AMD EPYC).", "r²SCAN relaxation of the stack in our DFT code, 10 runs (363 atoms): 423 to 1,764 s each on 16 vCPUs (AMD EPYC, Intel Xeon)."]}